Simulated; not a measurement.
{"formula": "NbSeI3", "space_group": "C2/c", "property": "effective masses", "method": {"name": "r²SCAN+rVV10 without spin–orbit coupling or phonons, as the bare bands' conductivity masses, averaged over each edge's carriers at 300 K", "program": "The DFT code and BoltzTraP2 26.3.1"}, "notes": ["A carrier's mass is the harmonic mean over directions.", "The distance to the next band is the least at one k-point, among the states within 0.1 eV of the edge.", "Spin–orbit coupling on its heavy atoms can change the masses markedly.", "Coordinates of k are in the reciprocal axes of the conventional cell."], "caution": "Some of these results are doubtful; see the notes after them.", "values": {"electron_mass_mₑ": 2.2, "electron_masses_by_direction_mₑ": {"at 3° from c": 0.93, "along b": 6.8, "at 3° from the normal to the bc plane": 8.3}, "electron_density_of_states_mass_mₑ": 5.0, "effective_density_of_conduction_states_at_300_K_per_cm3": 2.8e+20, "conduction_bottom_at": "near k = (0.6, 0, −0.02)", "distance_to_the_next_conduction_band_eV": 0.01, "hole_mass_mₑ": 2.6, "hole_masses_by_direction_mₑ": {"at 16° from a": 1.4, "at 16° from the normal to the ab plane": 3.0, "along b": 9.2}, "hole_density_of_states_mass_mₑ": 3.2, "effective_density_of_valence_states_at_300_K_per_cm3": 1.4e+20, "valence_top_at": "zone-boundary point k = (0, 1, 0)", "distance_to_the_next_valence_band_eV": 0.0}, "structure": {"cell": {"a": 7.122, "b": 14.005, "c": 13.749, "beta": 99.65}, "sites": [["Nb", "8f", 0.0678, 0.0611, 0.1568], ["Se", "8f", 0.1541, 0.1919, 0.2952], ["I", "8f", 0.1263, 0.3525, 0.9088], ["I", "8f", 0.1564, 0.1015, 0.5338], ["I", "8f", 0.2551, 0.0555, 0.8085]], "relaxed_in": "r²SCAN+rVV10", "starting_structure": "a calculated one from the Materials Project"}, "ground_state": {"method": "r²SCAN+rVV10", "program": "dft", "energy_above_hull_meV_per_atom": 2, "magnetic_order": "none"}, "notes_on_the_results": {"notes": ["The conduction band comes within 0.02 eV of its bottom at the zone-boundary point k = (0, 1, 0) too.", "The gap of these bands, 0.88 eV, is well under HSE06's with spin–orbit coupling, 1.48, so their edges may be other states than the real ones, or have other shapes.", "The remaining notes are on the crystal's structure and ground state.", "At its size, the gap in r²SCAN+rVV10 is typically 20 to 40% too narrow, by our tests, and can be under half the real one."], "on_the_method": {"known_error": "These bands' gap is far from HSE06's, which our tests don't cover, and a light band's mass can then be off by a factor of two or more."}}, "run_times": {"this_property": ["r²SCAN+rVV10 single point with band energies, 7 runs (20 atoms, 40 k-points): from 11 s (bands at 1 k-point) to 2.0 min (bands at 320 k-points) on 16 vCPUs (AMD EPYC), summing to 6.2 min.", "BoltzTraP2, band interpolation and Boltzmann transport (20 atoms, 8 bands, 502 irreducible k-points): 15 s on 4 vCPUs (AMD EPYC).", "Together these used 1.7 vCPU-hours."]}}